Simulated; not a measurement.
{"formula": "Fe5CoAl6", "space_group": "P2/m", "property": "relaxed structure and formation energy", "method": {"name": "r²SCAN", "program": "dft", "known_error": "On magnetic metals in our tests, it missed measured formation enthalpies by 0.08 eV per atom and volumes by 2% on average. Its competing phases and elements may have used one too. Put on one zero, their energies agreed within 0.13 meV per atom in nine of ten, but about one magnetic run in fifty ended in another state."}, "notes": ["A learned potential took the relaxation's first steps, and DFT finished it. No distortion of lower symmetry was looked for, except any that an order of spins or orbitals brings, so the crystal may be unstable against one.", "The hull is built from a list of measured and predicted phases of these elements, in the same method. Most of those were relaxed by a learned potential and then loosely by DFT, which in a few left the potential's cell as it was.", "In our tests the cohesive energies of 22 transition metals missed by 0.4 eV per atom on average, and a compound carries its elements' errors in proportion.", "The states at the Fermi level are averaged over about 0.1 eV.", "A label such as Fe1 counts that element's sites, in the structure's order.", "The formation energy is relative to ferromagnetic bcc Fe, ferromagnetic fcc Co (lower in r²SCAN than its usual form) and fcc Al.", "r²SCAN puts the magnetic metals Cr, Fe and Co too low in energy beside many of their compounds, so one that has been made can seem unstable, most of all where that element is among its competing phases. In our tests, the formation energies of CoSb, Co₂P, Zr₂Co, HfCo₂, FeGe, FeSi and Cr₃Si lay about 0.1 to 0.2 eV per atom above measured ones, but those of Pt's alloys with Cr or Fe (CrPt₃, FePt, FePt₃ and Fe₃Pt) lay about as far below.", "r²SCAN can give a metal moments that are too large, or that the real one lacks, and can choose the wrong order."], "caution": "Some of these results are doubtful; see the notes after them.", "values": {"formation_energy_eV_per_atom": -0.245, "energy_above_hull_meV_per_atom": 48, "cohesive_energy_eV_per_atom": 4.38, "band_gap_eV": 0.0, "states_at_fermi_level_per_eV_per_atom": 0.48, "unenhanced_sommerfeld_coefficient_mJ_per_K2_per_mol_of_atoms": 1.13, "density_g_per_cm3": 5.61, "volume_Å3_per_atom": 12.33, "magnetic_order": "antiferromagnetic", "kind_of_order_is_decided_in_this_method": false, "net_moment_μB_per_formula_unit": 0.0, "dimensions_of_bonding": 3, "is_polar": false, "nearest_neighbours_Å": {"Co–Al": 2.47, "Fe–Fe": 2.47, "Fe–Al": 2.49}, "neighbours": {"Fe1": "8 Al (4 at 2.49 and 4 at 2.56 Å) and 4 Fe (2 at 2.81 and 2 at 2.98 Å)", "Fe2": "8 Al at 2.53 to 2.58 Å and 6 Fe at 2.61 to 3.07 Å", "Fe3": "4 Fe (1 at 2.47, 2 at 3.00 and 1 at 3.05 Å), 8 Al at 2.49 to 2.56 Å and 2 Co at 2.87 and 2.99 Å", "Co": "8 Al (4 at 2.47 and 4 at 2.49 Å) and 2 Fe at 2.87 Å", "Al1": "2 Co at 2.49 Å, 6 Fe (4 at 2.56 and 2 at 2.58 Å) and 5 Al (2 at 2.75, 1 at 2.87 and 2 at 2.92 Å)", "Al2": "1 Co at 2.47 Å, 7 Fe at 2.49 to 2.57 Å and 5 Al at 2.73 to 3.03 Å"}, "lowest_mixture_of_other_formulas": [{"formula": "Fe3Al4", "space_group": "C2/m", "share_of_atoms": 0.583, "formation_energy_eV_per_atom": -0.251, "structure_is_by_analogy": true}, {"formula": "Fe2Al", "space_group": "P-3m1", "share_of_atoms": 0.25, "formation_energy_eV_per_atom": -0.227, "structure_is_from": "Alexandria"}, {"formula": "CoAl", "space_group": "Pm-3m", "share_of_atoms": 0.167, "formation_energy_eV_per_atom": -0.537, "structure_is_from": "the Materials Project"}], "energy_above_that_mixture_meV_per_atom": 48}, "structure": {"cell": {"a": 4.063, "b": 5.989, "c": 6.256, "beta": 103.55}, "sites": [["Fe", "1a", 0, 0, 0], ["Fe", "2m", 0.3486, 0, 0.6621], ["Fe", "2n", 0.3534, 0.5, 0.6525], ["Co", "1b", 0, 0.5, 0], ["Al", "2j", 0.5, 0.2604, 0], ["Al", "4o", 0.146, 0.253, 0.3243]], "relaxed_in": "r²SCAN", "before_relaxation": {"source": "a calculated one from the Alexandria database", "space_group": "Cmmm", "cell": {"a": 4.061, "b": 12.179, "c": 5.733}, "sites": [["Fe", "2a", 0, 0, 0], ["Fe", "4i", 0, 0.3313, 0], ["Fe", "4j", 0, 0.3314, 0.5], ["Co", "2d", 0, 0, 0.5], ["Al", "4l", 0, 0.5, 0.2505], ["Al", "8n", 0, 0.1647, 0.2513]]}}, "notes_on_the_results": {"notes": ["The crystal's relaxation began in space group Cmmm with 12 atoms in the primitive cell, and didn't keep that symmetry.", "Another structure of this formula, one from Alexandria in space group Cmmm, lies 22 meV per atom below the crystal. That structure has a formation energy of −0.267 eV per atom and 12.3 Å³ per atom, and is listed with 12 atoms in its primitive cell. On its own mesh of k-points, that structure's gap is zero in r²SCAN.", "The magnetic order is undecided, since a last start reached a state below the one that is given, and no other orders were tried there.", "Relaxed from the opposed order's symmetrised structure and larger moments, the crystal reaches a state with parallel spins that lies 3.0 meV per Fe below the state that is given."]}, "run_times": {"relaxation_and_ground_state": ["The learned potential PET-OMat, first guess at the structure, which DFT may not use (12 atoms): 7 s on 4 vCPUs (AMD EPYC).", "r²SCAN single point, 6 runs (12 atoms, spin-polarised): from 3.0 min to 6.4 min (both of those: 216 k-points, light settings) on 4 vCPUs (Intel Xeon), summing to 29 min.", "r²SCAN single point, 3 runs (24 atoms, spin-polarised, light settings): from 1.9 min to 8.1 min (both of those: 120 k-points) on 16 vCPUs, summing to 13 min.", "r²SCAN single point (24 atoms, 120 k-points, spin-polarised, light settings): 63 s on one H100 GPU.", "r²SCAN relaxation, with its SCF unconverged (12 atoms, 270 k-points, spin-polarised): 13 s on one H100 GPU.", "r²SCAN relaxation (12 atoms, 270 k-points, spin-polarised, 10 steps): 3.0 min on one H100 GPU.", "r²SCAN relaxation (12 atoms, 216 k-points, spin-polarised, 14 steps): 31 min on 4 vCPUs (Intel Xeon).", "r²SCAN single point, 38 runs: from 9 s (12 atoms, 192 k-points, spin-polarised, light settings) to 6.0 min (24 atoms, 150 k-points, spin-polarised, light settings) on 4 vCPUs, summing to 28 min.", "r²SCAN single point, 14 runs (spin-polarised): from 6 s (24 atoms, 120 k-points, light settings) to 48 s (24 atoms, 150 k-points, light settings) on 16 vCPUs, summing to 5.0 min.", "r²SCAN single point, with its SCF unconverged (24 atoms, 120 k-points, spin-polarised, light settings): 2.8 min on 4 vCPUs (Intel Xeon 6975P-C).", "r²SCAN relaxation, 9 runs (spin-polarised): from 22 s (12 atoms, 270 k-points, 10 steps) to 99 s (24 atoms, 150 k-points, 12 steps) on 16 vCPUs, summing to 6.6 min.", "r²SCAN relaxation, 5 runs (spin-polarised): from 34 s (12 atoms, 240 k-points, 5 steps) to 9.7 min (24 atoms, 140 k-points, 9 steps) on 4 vCPUs, summing to 21 min.", "r²SCAN relaxation, 2 runs (spin-polarised): 4 s (12 atoms, 240 k-points, 5 steps) and 9 s (24 atoms, 144 k-points, 15 steps) on one H100 GPU.", "r²SCAN single point with band energies (24 atoms, 288 k-points, bands at 224 k-points, spin-polarised): 79 s on 16 vCPUs (AMD EPYC).", "Together these used 14 vCPU-hours and 4.5 min of an H100."]}}